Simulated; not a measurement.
{"formula": "PdPtAl", "space_group": "P6_3/mmc", "property": "electric field gradients and quadrupole couplings", "method": {"name": "r²SCAN", "program": "our DFT code", "known_error": "These runs use's own PAW data, which differ from the ground state's."}, "notes": ["The gradients are for atoms at rest. Vzz is the tensor's principal value of largest size. A coupling is the size of eQVzz/h, for the isotope's tabulated quadrupole moment Q (Stone, IAEA, INDC(NDS)-0833, 2021).", "Spin–orbit coupling is left out, which can move the gradients at and beside Pt. In our tests it moved some heavy elements' by next to nothing, and Bi's in Bi₂Se₃ by over half.", "We haven't compared a gradient at Pt with measurement, so the known error doesn't cover it."], "caution": "Some of these results are doubtful; see the notes after them.", "structure": {"cell": {"a": 4.274, "c": 5.503}, "sites": [["Pd", "2c", "1/3", "2/3", 0.25], ["Pt", "2a", 0, 0, 0], ["Al", "2d", "1/3", "2/3", 0.75]], "relaxed_in": "r²SCAN", "starting_structure": "a calculated one from the Alexandria database"}, "values": {"sites": {"Pd": {"Vzz_1e21_V_per_m2": 4.44, "asymmetry": 0.0, "isotope": "105Pd", "quadrupole_coupling_size_MHz": 70.8, "highest_NQR_line_MHz": 21.2}, "Pt": {"Vzz_1e21_V_per_m2": -20.4, "asymmetry": 0.0, "Vzz_axis": "along c (towards a neighbouring Pt)"}, "Al": {"Vzz_1e21_V_per_m2": 2.72, "asymmetry": 0.0, "isotope": "27Al", "quadrupole_coupling_size_MHz": 9.63, "highest_NQR_line_MHz": 2.89}}}, "ground_state": {"method": "r²SCAN", "program": "our DFT code", "energy_above_hull_meV_per_atom": 91, "magnetic_order": "none"}, "notes_on_the_results": {"notes": ["By Löwdin's projections in our DFT code, Pt's d orbitals hold 9.06 electrons, and dxy + dx²−y² − (dxz + dyz)/2 − dz² is +0.10, with z along the axis of Vzz. These counts move charge from anions to cations, so they compare only between sites with like neighbours, and to about 0.03 electron. A positive imbalance makes Vzz more positive, but uneven p orbitals, which aren't counted, often outweigh it.", "The gradient at Pd and Pt is what is left of large parts that cancel. In our repeats of gradients over 0.3 × 10²¹ V/m² that passed our other checks, our DFT code's and VASP's sizes differed by over a quarter at 3 of 36 sites of Pd.", "At Pd and Al, a coarser mesh of k-points may change the gradient by up to a quarter, or by 0.04 × 10²¹ V/m² where it is small.", "The remaining notes are on the crystal's structure and ground state.", "The crystal lies 91 meV per atom above another structure of this formula, one from our own calculations in space group Pnma."]}, "run_times": {"this_property": ["Our DFT code, r²SCAN single point with electric field gradients (6 atoms, 5,415 k-points): 25 s on 4 vCPUs (Intel Xeon).", "Our DFT code, r²SCAN single point with electric field gradients on a coarser k-mesh as a check (6 atoms, 2,700 k-points): 21 s on 4 vCPUs (Intel Xeon).", "Our DFT code, r²SCAN single point (6 atoms, 1,296 k-points): 6 s on 4 vCPUs (AMD EPYC).", "Together these used 3.5 vCPU-minutes."]}}